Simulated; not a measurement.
{"formula": "SmFeC2", "space_group": "Amm2", "property": "plasma frequency and Fermi velocity", "method": {"name": "r²SCAN", "program": "Our DFT code and BoltzTraP2 26.3.1", "known_error": "In our tests on 28 metals, its plasma frequencies missed the measured ones by 13% in the median and were mostly too high, most of all in the magnets Fe and FeSn, at 1.7 and 2.6 times the measured."}, "notes": ["BoltzTraP2 interpolated the bands from 438 irreducible k-points. The sums over the Fermi surface are at 300 K, without spin–orbit coupling. The plasma frequency is Drude's, unscreened. All electrons are taken to have one mean free path λ, which isn't calculated. Correlations that make electrons heavier are left out.", "These are the figures of the magnetic order that is given, and can change much with that order.", "The remaining notes are on the crystal's structure and ground state.", "Sm is calculated as trivalent, with its 4f electrons held in the core, so their moment and levels are left out. Its PAW file is pslibrary's, regenerated with an added f projector that was set by agreement with VASP.", "r²SCAN puts the magnetic metals Cr, Fe and Co too low in energy beside many of their compounds, so one that has been made can seem unstable, most of all where that element is among its competing phases.", "r²SCAN can give a metal moments that are too large, or that the real one lacks, and can choose the wrong order."], "caution": "Some of these results are doubtful; see the notes after them.", "values": {"plasma_frequency_eV": 0.26, "rms_fermi_velocity_1e5_m_per_s": 1.5, "resistivity_times_mean_free_path_1e-16_ohm_m2": null, "lowest_plasma_frequency_eV": 0.17, "highest_plasma_frequency_eV": 0.31, "resistivity_times_mean_free_path_along_best_axis_1e-16_ohm_m2": 937, "resistivity_times_mean_free_path_along_worst_axis_1e-16_ohm_m2": null}, "structure": {"cell": {"a": 3.882, "b": 4.542, "c": 5.942}, "sites": [["Sm", "2a", 0, 0, 0], ["Fe", "2b", 0.5, 0, 0.407], ["C", "4e", 0.5, 0.155, 0.7165]], "relaxed_in": "r²SCAN", "starting_structure": "a calculated one from the Materials Project"}, "ground_state": {"method": "r²SCAN", "program": "our DFT code", "energy_above_hull_meV_per_atom": 5, "magnetic_order_without_4f_moments": "antiferromagnetic"}, "notes_on_the_results": {"notes": ["The plasma frequency is 0.31 eV along a, 0.28 along b and 0.17 along c, with a root mean square of 0.26. On their own k-mesh, these sums have 0.015 states per eV and atom at the Fermi level.", "The resistivity times λ is 937 × 10⁻¹⁶ Ω m² along a, 1000 along b and 2500 along c, with a harmonic mean of 1200. A product of over 999 isn't given as a value, since it is only rough, and the k-mesh's noise can make it far too low.", "A plasma frequency under 0.2 eV may be mostly the k-mesh's noise.", "In this method it has few carriers, whose number rests on a slight overlap of the bands, so these figures are only rough.", "The remaining notes are on the crystal's structure and ground state.", "In its magnetic order, a distortion shifts atoms by up to 0.03 Å, which is averaged out in the structure that is given."]}, "run_times": {"this_property": ["Our DFT code, r²SCAN single point with band energies, 5 runs (16 atoms, 500 k-points, spin-polarised): from 43 s (bands at 75 k-points) to 79 s (bands at 438 k-points) on 16 vCPUs (AMD EPYC), summing to 5.4 min.", "BoltzTraP2, band interpolation and Boltzmann transport, 3 runs (16 atoms, 10 bands): from 5 s (75 irreducible k-points) to 6 s (438 irreducible k-points) on 4 vCPUs (AMD EPYC), summing to 16 s.", "Together these used 87 vCPU-minutes."]}}